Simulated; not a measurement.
{"formula": "CH5Br3SZn", "space_group": "P1", "property": "relaxed structure and formation energy", "method": {"name": "r²SCAN+rVV10", "program": "dft", "known_error": "On molecular and organic crystals with hydrogen in our tests, none with a Hubbard U, it put 14 formation energies 0.1 eV per atom below their measured enthalpies, and made volumes 5% too small, on average. Its competing phases and elements may have used any of our builds. Put on one zero, their energies agreed within 0.13 meV per atom in nine of ten, but about one magnetic run in fifty ended in another state."}, "notes": ["The hull is built from a list of measured and predicted phases of these elements, in the same method. Most of those were relaxed by a learned potential and then loosely by DFT, which in a few left the potential's cell as it was.", "The formation energy leaves out zero-point energy, which matters with so much hydrogen.", "The groups are judged by their atoms' distances, and leave out bonds to metals.", "A label such as Zn1 counts that element's sites, in the structure's order.", "Our list of phases has no other structure of this formula, so none was compared.", "The gap in r²SCAN+rVV10 is typically 20 to 30% too narrow, by our tests."], "caution": "Some of these results are doubtful; see the notes after them.", "structure": {"cell": {"a": 6.892, "b": 7.787, "c": 15.695, "alpha": 88.94, "beta": 69.48, "gamma": 82.38}, "sites": [["Zn", "1a", 0, 0, 0], ["Zn", "1a", 0.1802, 0.7726, 0.4833], ["Zn", "1a", 0.5171, 0.2172, 0.9399], ["Zn", "1a", 0.68, 0.6313, 0.5199], ["C", "1a", 0.2489, 0.2112, 0.625], ["C", "1a", 0.2667, 0.5904, 0.153], ["C", "1a", 0.7855, 0.1925, 0.2776], ["C", "1a", 0.7666, 0.6529, 0.7813], ["H", "1a", 0.1057, 0.1553, 0.6362], ["H", "1a", 0.2269, 0.1627, 0.7816], ["H", "1a", 0.2661, 0.6668, 0.3008], ["H", "1a", 0.3856, 0.113, 0.6048], ["H", "1a", 0.1257, 0.5293, 0.1827], ["H", "1a", 0.2633, 0.3135, 0.5758], ["H", "1a", 0.4285, 0.3326, 0.7106], ["H", "1a", 0.4066, 0.5001, 0.1458], ["H", "1a", 0.4467, 0.8021, 0.1945], ["H", "1a", 0.2693, 0.644, 0.0883], ["H", "1a", 0.6523, 0.1635, 0.2611], ["H", "1a", 0.5366, 0.6299, 0.9315], ["H", "1a", 0.7471, 0.9531, 0.3811], ["H", "1a", 0.6451, 0.7312, 0.7629], ["H", "1a", 0.7916, 0.3316, 0.2762], ["H", "1a", 0.7595, 0.5151, 0.7751], ["H", "1a", 0.9301, 0.1201, 0.2326], ["H", "1a", 0.8373, 0.5817, 0.9203], ["H", "1a", 0.9379, 0.1169, 0.3948], ["H", "1a", 0.9187, 0.6892, 0.7415], ["S", "1a", 0.2221, 0.3124, 0.732], ["S", "1a", 0.2439, 0.7687, 0.2291], ["S", "1a", 0.7369, 0.1306, 0.3942], ["S", "1a", 0.7146, 0.7135, 0.8986], ["Br", "1a", 0.1857, 0.9065, 0.8472], ["Br", "1a", 0.2512, 0.4969, 0.4075], ["Br", "1a", 0.2787, 1.0155, 0.3895], ["Br", "1a", 0.3055, 0.7283, 0.6092], ["Br", "1a", 0.283, 0.0512, 0.0571], ["Br", "1a", 0.2925, 0.4732, 0.9298], ["Br", "1a", 0.7131, 0.1146, 0.7918], ["Br", "1a", 0.7571, 0.6671, 0.3606], ["Br", "1a", 0.7556, 0.3734, 0.5875], ["Br", "1a", 0.7668, 0.2774, 0.0155], ["Br", "1a", 0.8102, 0.8779, 0.5681], ["Br", "1a", 0.8078, 0.803, 0.103]], "relaxed_in": "r²SCAN+rVV10", "before_relaxation": {"source": "a calculated one from the Alexandria database", "space_group": "P1", "cell": {"a": 7.333, "b": 8.415, "c": 15.871, "alpha": 86.49, "beta": 80.59, "gamma": 82.64}, "sites": [["Zn", "1a", 0, 0, 0], ["Zn", "1a", 0.092, 0.7527, 0.4819], ["Zn", "1a", 0.4924, 0.2199, 0.9416], ["Zn", "1a", 0.6009, 0.6168, 0.5154], ["C", "1a", 0.1944, 0.198, 0.6309], ["C", "1a", 0.3567, 0.5962, 0.1543], ["C", "1a", 0.665, 0.1581, 0.2795], ["C", "1a", 0.7488, 0.6529, 0.7903], ["H", "1a", 0.0589, 0.2231, 0.609], ["H", "1a", 0.105, 0.1474, 0.7855], ["H", "1a", 0.1714, 0.6584, 0.2939], ["H", "1a", 0.2403, 0.0691, 0.6347], ["H", "1a", 0.2533, 0.585, 0.113], ["H", "1a", 0.2983, 0.2617, 0.5892], ["H", "1a", 0.3493, 0.2325, 0.7546], ["H", "1a", 0.3887, 0.484, 0.1905], ["H", "1a", 0.408, 0.7475, 0.2708], ["H", "1a", 0.4834, 0.6345, 0.1162], ["H", "1a", 0.5225, 0.1682, 0.2654], ["H", "1a", 0.5256, 0.6165, 0.9182], ["H", "1a", 0.6435, 0.9239, 0.3779], ["H", "1a", 0.6613, 0.7428, 0.757], ["H", "1a", 0.7128, 0.277, 0.275], ["H", "1a", 0.7208, 0.5314, 0.7802], ["H", "1a", 0.758, 0.0749, 0.2366], ["H", "1a", 0.7929, 0.5677, 0.9352], ["H", "1a", 0.8476, 0.0586, 0.3922], ["H", "1a", 0.8954, 0.6696, 0.7701], ["S", "1a", 0.1677, 0.281, 0.7355], ["S", "1a", 0.2596, 0.7552, 0.2265], ["S", "1a", 0.6552, 0.0863, 0.3901], ["S", "1a", 0.6911, 0.6971, 0.9025], ["Br", "1a", 0.0876, 0.9195, 0.8547], ["Br", "1a", 0.1235, 0.5095, 0.4058], ["Br", "1a", 0.1492, 0.9932, 0.3926], ["Br", "1a", 0.2867, 0.7148, 0.5955], ["Br", "1a", 0.2956, 0.063, 0.0481], ["Br", "1a", 0.3084, 0.4808, 0.9287], ["Br", "1a", 0.5957, 0.1185, 0.8014], ["Br", "1a", 0.6305, 0.6692, 0.3605], ["Br", "1a", 0.6871, 0.3551, 0.5682], ["Br", "1a", 0.7751, 0.2602, 0.0049], ["Br", "1a", 0.7751, 0.8254, 0.5622], ["Br", "1a", 0.8655, 0.8158, 0.104]]}}, "values": {"formation_energy_eV_per_atom": -0.445, "energy_above_hull_meV_per_atom": 4, "cohesive_energy_eV_per_atom": 3.04, "band_gap_eV": 3.97, "gap_is_direct": true, "least_direct_gap_eV": 3.97, "density_g_per_cm3": 3.01, "volume_Å3_per_atom": 17.76, "magnetic_order": "none", "covalent_groups_of_non_metals_per_formula_unit": {"CH5S": 1}, "dimensions_of_bonding": 1, "is_polar": true, "nearest_neighbours_Å": {"C–H": 1.09, "H–S": 1.36, "H–Br": 2.1, "Zn–Br": 2.33}, "neighbours": {"Zn1, Zn2, Zn3 and Zn4": "4 Br at 2.33 to 2.50 Å [ZnBr₄ tetrahedron, angles 95 to 125°]", "C1, C2, C3 and C4": "3 H at 1.09 Å and 1 S at 1.80 to 1.81 Å", "H1, H4, H5, H6, H8, H10, H11, H14, H15, H16, H17 and H20": "1 C at 1.09 Å", "H2, H3, H12 and H13": "1 S at 1.39 to 1.41 Å, facing 1 Br at 2.10 to 2.24 Å (S–H···Br 159 to 179°)", "H7, H9 and H19": "1 S at 1.37 to 1.38 Å, facing 1 Br at 2.35 to 2.46 Å (S–H···Br 145 to 165°)", "H18": "1 S at 1.36 Å, facing 1 Br at 2.78 Å (S–H···Br 135°)", "S1, S2, S3 and S4": "2 H at 1.36 to 1.41 Å (93 to 97° apart) and 1 C at 1.80 to 1.81 Å", "Br1, Br2, Br6 and Br8": "1 H at 2.10 to 2.24 Å (bonded to another atom) and 1 Zn at 2.36 to 2.39 Å", "Br3": "1 H at 2.35 Å (bonded to another atom) and 1 Zn at 2.40 Å", "Br4, Br5, Br10 and Br11": "2 Zn at 2.42 to 2.50 Å (94 to 106° apart)", "Br7, Br9 and Br12": "1 Zn at 2.33 to 2.38 Å"}, "shortest_distances_of_other_pairs_Å": {"Zn–Zn": 3.61}, "lowest_mixture_of_other_formulas": [{"formula": "H3SBr", "space_group": "R3m", "share_of_atoms": 0.455, "formation_energy_eV_per_atom": -0.253, "structure_is_from": "OQMD"}, {"formula": "ZnBr2", "space_group": "I4_1/acd", "share_of_atoms": 0.273, "formation_energy_eV_per_atom": -1.011, "structure_is_from": "the Materials Project"}, {"formula": "CH4", "space_group": "I-43m", "share_of_atoms": 0.227, "formation_energy_eV_per_atom": -0.258, "structure_is_from": "the Materials Project"}, {"formula": "C", "share_of_atoms": 0.045}], "energy_above_that_mixture_meV_per_atom": 4}, "notes_on_the_results": {"notes": ["DFT reaches this structure both by itself and after a learned potential has taken the relaxation's first steps. No distortion of lower symmetry was looked for, except any that an order of spins or orbitals brings, so the crystal may be unstable against one.", "The crystal's relaxation moved far from the starting structure.", "Through its 4 Br, each Zn shares corners with 2 Zn (Zn–Br–Zn 94 to 106°). That count leaves out C and S.", "The strongest bonds, judged by their lengths, form chains and separate CH₅S groups, and the shortest contact between those is H–Br at 2.10 Å. Between atoms other than H it is S–Br at 3.29 Å.", "The formation energy is relative to hcp Zn, graphite, H₂ molecules, orthorhombic S₈ and solid Br₂.", "No moments survive from a start with parallel spins.", "The band gap is direct, at Γ. The valence bands are as high at the zone-boundary point k = (0, 0.5, −0.5), to within 0.01 eV. Here k is in the reciprocal axes of the conventional cell."]}, "run_times": {"relaxation_and_ground_state": ["The learned potential PET-MAD, first guess at the structure, which DFT may not use (44 atoms): 24 s on 4 vCPUs (Intel Xeon).", "r²SCAN+rVV10 single point, 2 runs (44 atoms, 12 k-points, spin-polarised): 34 to 35 s each on 16 vCPUs (Intel Xeon).", "r²SCAN+rVV10 relaxation, 5 runs (44 atoms): from 11 s (8 k-points, 2 steps) to 80 s (12 k-points, 15 steps) on 16 vCPUs (Intel Xeon), summing to 3.6 min.", "r²SCAN+rVV10 single point with band energies, 2 runs (44 atoms, 18 k-points): 29 s (bands at 58 k-points) and 72 s (bands at 36 k-points) on 16 vCPUs.", "Together these used 1.7 vCPU-hours."]}}